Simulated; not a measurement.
{"formula": "MgZr2Al", "space_group": "P4/mmm", "property": "plasma frequency and Fermi velocity", "method": {"name": "r²SCAN", "program": "The DFT code and BoltzTraP2 26.3.1", "known_error": "In our tests on 28 metals, its plasma frequencies missed the measured ones by 13% in the median and were mostly too high, most of all in the magnets Fe and FeSn, at 1.7 and 2.6 times the measured."}, "notes": ["BoltzTraP2 interpolated the bands from 576 irreducible k-points. The sums over the Fermi surface are at 300 K, without spin–orbit coupling. The plasma frequency is Drude's, unscreened. All electrons are taken to have one mean free path λ, which isn't calculated. Correlations that make electrons heavier are left out."], "values": {"plasma_frequency_eV": 3.99, "rms_fermi_velocity_1e5_m_per_s": 3.73, "resistivity_times_mean_free_path_1e-16_ohm_m2": 12.4, "lowest_plasma_frequency_eV": 3.23, "highest_plasma_frequency_eV": 4.33, "resistivity_times_mean_free_path_along_best_axis_1e-16_ohm_m2": 10.8, "resistivity_times_mean_free_path_along_worst_axis_1e-16_ohm_m2": 18.0}, "structure": {"cell": {"a": 4.4, "c": 4.226}, "sites": [["Mg", "1a", 0, 0, 0], ["Zr", "2e", 0, 0.5, 0.5], ["Al", "1c", 0.5, 0.5, 0]], "relaxed_in": "r²SCAN", "starting_structure": "a calculated one from the Alexandria database"}, "ground_state": {"method": "r²SCAN", "program": "dft", "energy_above_hull_meV_per_atom": 95, "magnetic_order": "none"}, "notes_on_the_results": {"notes": ["The plasma frequency is 4.33 eV in the ab plane and 3.23 along c, with a root mean square of 3.99. On their own k-mesh, these sums have 0.90 states per eV and atom at the Fermi level.", "The resistivity times λ is 10.8 × 10⁻¹⁶ Ω m² in the ab plane and 18.0 along c, with a harmonic mean of 12.4."]}, "run_times": {"this_property": ["r²SCAN single point with band energies, 5 runs (4 atoms, 588 k-points): from 9 s (bands at 100 k-points) to 15 s (bands at 576 k-points) on 4 vCPUs (Intel Xeon), summing to 65 s.", "BoltzTraP2, band interpolation and Boltzmann transport, 3 runs (4 atoms, 5 bands): from 5 s (100 irreducible k-points) to 6 s (576 irreducible k-points) on 4 vCPUs (AMD EPYC), summing to 17 s.", "Together these used 5.5 vCPU-minutes."]}}